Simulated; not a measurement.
{"material": "amorphous SiO₂/largely crystalline HfO₂ with an oxide layer of 50% Be and 50% Y", "family": "dipole layers between amorphous silica and largely crystalline hafnia", "design": {"dopant": "Be", "codopant": "Y", "share": 50}, "added_cations_1e14_per_cm2": {"Be": 3.63, "Y": 3.63}, "method": "Learned potentials made this structure. NEP89 quenched the two films, and PET-MAD relaxed them, and then, with every mass set to 25 u, melted the middle of the stack at 5000 K, held it at 3200 K for 4.5 ps, cooled it to 1400 K in 9 ps and then to 100 K, and relaxed it. r²SCAN at 500 eV (PAW, Γ point, dipole correction) then relaxed it for up to 12 steps, towards 0.12 eV/Å. Atoms tagged 0 stayed where the potentials put them, and those tagged 2 moved as one body. The undoped stacks' and crystalline oxides' values were calculated beforehand in the DFT code, with the same PAW files. A threshold shift is the vacuum step of a blank, which is the same stack with a layer of HfO₂, less this stack's.", "check_against_measurements": "This method missed its check: for six elements, differences between mean shifts were 0.32 V off, where 0.25 was allowed and predicting no change gives 0.44. That supports a large change's direction, and not its size. The other quantities are unchecked. No measured shift was compared for Be. Measured with Y alone, in other stacks: −0.14 V for 0.1 nm of its oxide, and −0.22 V for 0.7 nm (Zheng et al., IEEE Transactions on Electron Devices, 2022).", "limits": "There is no silicon channel, gate metal or fixed charge, and the layer was put at the interface by hand. The potentials have no explicit long-range electrostatics. PET-MAD's energies favour large dipoles more than r²SCAN's do, so it probably exaggerates differences between layers. The slab's free faces can set its gap. The melt's height is fixed by an assumed volume for each oxide, which the added thickness mostly repeats.", "note": "This is one small glass. Its step scatters from glass to glass by 0.6 to 1.2 V, depending on the layer, so only the mean of many is a prediction. A state's shares are as the DFT code divides it among the atoms, and another division would give other shares.", "zero_of_the_shifts": "The blank only adds HfO₂ to HfO₂, which should shift nothing, yet its vacuum step lies 0.26 ± 0.05 V from that of the stack with no layer, for an unknown cause. So the zero of these shifts is unsure by about that much, and those from the blank were mostly more negative than the measured ones. This layer's mean shift is negative from the blank and positive from the stack with no layer, so the calculation doesn't show which way it moves a threshold.", "threshold_shift_of_all_cells_V": {"mean": -0.148, "standard_error": 0.07, "cells": 128, "mean_from_the_stack_with_no_layer": 0.117}, "r2SCAN": {"vacuum_step_hafnia_less_silica_eV": -2.049, "slab_gap_eV": 3.55, "highest_filled_state_shares": {"O": 0.94, "Si": 0.03, "Hf": 0.01, "Be": 0.01, "Y": 0.01}, "lowest_empty_state_shares": {"O": 0.39, "Si": 0.0, "Hf": 0.61, "Be": 0.01, "Y": 0.0}, "threshold_shift_V": 0.49, "largest_force_left_eV_per_angstrom": 0.658, "dopants": {"Be": {"effective_coordination_number": 3.2, "oxygen_bond_angstrom": 1.577, "share_of_its_oxygens_on_Si": 0.17, "share_of_its_oxygens_on_Hf": 0.83}, "Y": {"effective_coordination_number": 4.22, "oxygen_bond_angstrom": 2.18, "share_of_its_oxygens_on_Si": 0.43, "share_of_its_oxygens_on_Hf": 0.57}}, "Si_O_Si_bridges": 42, "oxygens_on_one_Si": 12, "O_O_bonds": 0}, "structure_from_the_learned_potentials": {"cell_angstrom": [10.5, 10.5, 28.0], "elements": "O O Si O O O O Si Si O O Si O O O Si O O Si Si Si O O Si O O O Si O O Si Si O O O O O Si Si O O O Si Si O O Si O O Si O O O O O O O O O Si O Si Si O O O O Si Si O O Si O Hf O Hf O Hf Hf O O Hf Hf O O O O Hf O O O O O O O Hf O Hf O Hf O Hf O O Hf O O Hf O O O Hf O Hf O O O O O Hf O O O Hf O O O O Hf Hf O Hf Hf Hf O O O Hf O O O O O Hf Be Be O O Y O O O Y Y O O O Be O Y Be O", "tags": "011101000101001110010010000011001100010010101110111010100001101011110111112211121121222211222112111112122111222222221111121112121221121222211222111111111111111111", "positions_angstrom": [[2.293, 9.936, 6.978], [6.66, 0.352, 10.388], [4.583, 7.785, 11.438], [2.285, 5.334, 10.637], [10.026, 10.475, 7.183], [9.631, 8.606, 11.399], [7.614, 9.796, 5.874], [3.198, 8.731, 6.383], [0.568, 2.601, 8.451], [4.594, 1.206, 12.12], [9.346, 1.275, 5.086], [5.25, 10.491, 12.925], [1.461, 1.271, 8.458], [9.196, 4.045, 5.218], [6.014, 3.366, 12.09], [6.743, 6.355, 9.549], [7.608, 5.303, 13.03], [6.15, 9.936, 8.03], [1.002, 10.329, 7.877], [7.283, 4.321, 11.808], [3.392, 6.002, 7.26], [3.493, 7.612, 7.536], [10.11, 5.971, 11.63], [0.441, 7.893, 5.583], [5.853, 1.203, 6.068], [0.282, 7.858, 7.225], [1.754, 5.787, 7.326], [6.083, 5.442, 6.525], [8.2, 7.098, 9.814], [4.084, 0.18, 9.421], [0.398, 6.431, 8.035], [9.341, 2.633, 6.007], [6.946, 4.959, 10.336], [3.867, 3.241, 10.471], [2.081, 8.043, 5.311], [0.166, 2.857, 6.909], [4.703, 9.292, 5.902], [2.96, 4.271, 9.586], [6.062, 10.117, 6.413], [10.09, 9.16, 5.002], [3.694, 3.364, 13.148], [6.029, 2.026, 8.529], [3.956, 3.592, 14.728], [9.2, 10.286, 5.778], [1.423, 9.49, 9.247], [1.629, 3.687, 8.918], [2.807, 9.882, 10.109], [9.614, 5.577, 7.439], [9.903, 1.133, 11.746], [4.534, 2.815, 11.891], [9.896, 2.599, 9.56], [6.267, 6.156, 7.968], [4.19, 6.731, 12.539], [4.55, 5.86, 6.058], [4.496, 10.238, 14.374], [10.116, 6.56, 5.071], [7.469, 5.895, 5.752], [5.995, 3.833, 6.529], [8.076, 2.392, 6.986], [5.669, 0.524, 9.147], [3.315, 8.42, 10.64], [9.087, 5.544, 5.863], [9.915, 2.686, 11.197], [3.85, 4.76, 8.229], [1.701, 5.872, 13.129], [0.628, 3.612, 11.782], [5.62, 7.239, 10.298], [1.102, 5.216, 11.814], [6.465, 2.39, 7.011], [8.491, 3.253, 11.642], [0.299, 6.9, 9.529], [9.622, 7.159, 10.627], [7.471, 5.161, 16.774], [7.988, 8.792, 18.278], [4.593, 0.55, 20.989], [8.085, 1.812, 22.568], [6.829, 9.126, 16.649], [1.234, 5.331, 18.932], [3.016, 6.308, 16.458], [6.331, 2.963, 22.996], [3.449, 5.126, 14.904], [5.04, 8.532, 15.616], [9.831, 4.397, 21.465], [9.682, 9.792, 19.377], [4.592, 5.799, 20.983], [9.838, 0.521, 22.942], [1.082, 0.555, 20.984], [4.587, 7.059, 22.565], [4.416, 7.642, 17.325], [1.61, 9.985, 14.44], [9.841, 8.212, 22.995], [8.088, 8.528, 21.181], [4.59, 8.526, 21.176], [4.901, 2.369, 18.43], [7.165, 1.686, 16.979], [4.586, 1.812, 22.568], [10.169, 1.92, 18.728], [4.895, 6.357, 18.91], [9.865, 7.565, 15.606], [6.159, 3.564, 17.262], [6.745, 7.237, 18.858], [1.083, 1.812, 22.566], [2.699, 6.814, 18.892], [1.082, 3.279, 21.175], [1.084, 7.062, 22.561], [2.801, 9.55, 19.264], [4.205, 10.341, 16.879], [8.286, 1.465, 18.737], [6.342, 0.521, 22.939], [4.585, 3.273, 21.173], [2.834, 5.77, 22.927], [9.838, 9.649, 21.468], [8.081, 5.805, 20.984], [2.834, 4.392, 21.462], [8.082, 3.278, 21.177], [1.076, 5.803, 20.981], [1.059, 5.754, 16.997], [2.767, 4.163, 19.321], [6.49, 10.14, 19.21], [0.079, 9.456, 15.76], [1.31, 0.404, 16.809], [2.835, 8.21, 22.993], [2.701, 1.536, 18.935], [4.492, 0.391, 18.762], [4.466, 5.092, 17.396], [6.336, 5.77, 22.941], [9.894, 4.732, 19.36], [6.335, 8.211, 22.998], [2.876, 0.58, 15.554], [6.341, 9.645, 21.47], [8.093, 0.554, 20.986], [0.942, 0.461, 18.799], [8.09, 5.492, 18.723], [6.334, 4.396, 21.467], [9.116, 10.223, 17.035], [9.833, 2.963, 22.995], [2.835, 0.52, 22.935], [8.087, 7.059, 22.569], [2.834, 2.961, 22.993], [6.158, 4.788, 19.303], [6.333, 7.493, 14.688], [1.087, 8.529, 21.171], [9.832, 5.771, 22.937], [2.838, 9.645, 21.468], [3.135, 6.308, 13.576], [3.463, 2.847, 18.877], [6.781, 0.332, 13.374], [9.415, 10.1, 14.23], [8.098, 10.307, 11.71], [2.26, 0.18, 11.388], [2.968, 2.513, 15.466], [9.259, 7.12, 18.09], [0.675, 9.964, 12.458], [7.992, 6.278, 14.867], [5.427, 3.351, 15.377], [7.863, 3.34, 18.582], [5.36, 9.092, 12.128], [2.269, 8.276, 18.481], [1.181, 8.3, 17.355], [7.635, 0.264, 15.428], [0.037, 7.122, 16.996], [3.288, 7.592, 14.993]]}, "structure_after_r2SCAN": {"cell_angstrom": [10.5, 10.5, 28.0], "elements": "O O Si O O O O Si Si O O Si O O O Si O O Si Si Si O O Si O O O Si O O Si Si O O O O O Si Si O O O Si Si O O Si O O Si O O O O O O O O O Si O Si Si O O O O Si Si O O Si O Hf O Hf O Hf Hf O O Hf Hf O O O O Hf O O O O O O O Hf O Hf O Hf O Hf O O Hf O O Hf O O O Hf O Hf O O O O O Hf O O O Hf O O O O Hf Hf O Hf Hf Hf O O O Hf O O O O O Hf Be Be O O Y O O O Y Y O O O Be O Y Be O", "tags": "011101000101001110010010000011001100010010101110111010100001101011110111112211121121222211222112111112122111222222221111121112121221121222211222111111111111111111", "positions_angstrom": [[2.293, 9.936, 6.978], [6.607, 0.363, 10.427], [4.499, 7.614, 11.27], [2.202, 5.248, 10.626], [10.026, 10.475, 7.183], [9.47, 8.386, 11.412], [7.614, 9.796, 5.874], [3.198, 8.731, 6.383], [0.568, 2.601, 8.451], [4.27, 1.2, 12.073], [9.346, 1.275, 5.086], [4.82, 10.336, 12.716], [1.461, 1.271, 8.458], [9.196, 4.045, 5.218], [5.952, 3.176, 11.896], [6.764, 6.142, 9.531], [7.477, 5.092, 12.911], [6.15, 9.936, 8.03], [1.002, 10.329, 7.877], [7.27, 4.078, 11.687], [3.392, 6.002, 7.26], [3.493, 7.612, 7.536], [9.885, 5.63, 11.322], [0.441, 7.893, 5.583], [5.853, 1.203, 6.068], [0.282, 7.858, 7.225], [1.754, 5.787, 7.326], [6.083, 5.442, 6.525], [8.127, 7.02, 9.685], [4.076, 0.175, 9.362], [0.398, 6.431, 8.035], [9.341, 2.633, 6.007], [7.144, 4.7, 10.171], [3.818, 3.167, 10.318], [2.081, 8.043, 5.311], [0.166, 2.857, 6.909], [4.703, 9.292, 5.902], [2.924, 4.258, 9.537], [6.062, 10.117, 6.413], [10.09, 9.16, 5.002], [3.591, 3.547, 12.9], [6.029, 2.026, 8.529], [3.468, 3.393, 14.503], [9.2, 10.286, 5.778], [1.416, 9.53, 9.313], [1.589, 3.722, 8.856], [2.971, 9.636, 9.972], [9.614, 5.577, 7.439], [9.968, 0.921, 11.603], [4.422, 2.772, 11.764], [9.878, 2.561, 9.54], [6.267, 6.156, 7.968], [3.781, 6.84, 12.439], [4.55, 5.86, 6.058], [3.999, 9.93, 14.11], [10.116, 6.56, 5.071], [7.469, 5.895, 5.752], [5.995, 3.833, 6.529], [8.076, 2.392, 6.986], [5.682, 0.53, 9.145], [3.538, 8.119, 10.053], [9.087, 5.544, 5.863], [9.889, 2.503, 11.17], [3.85, 4.76, 8.229], [1.317, 5.943, 12.955], [0.59, 3.44, 11.774], [5.652, 6.772, 10.508], [0.925, 5.074, 11.685], [6.465, 2.39, 7.011], [8.444, 2.941, 11.712], [0.276, 6.957, 9.524], [9.493, 7.004, 10.543], [6.84, 4.985, 16.636], [7.322, 8.683, 18.093], [3.889, 0.42, 20.804], [7.381, 1.682, 22.383], [6.203, 9.024, 16.43], [0.547, 5.238, 18.751], [2.421, 6.082, 16.283], [5.627, 2.833, 22.812], [2.71, 4.762, 14.911], [4.539, 8.292, 15.408], [9.127, 4.268, 21.281], [8.919, 9.656, 19.208], [3.888, 5.67, 20.798], [9.134, 0.392, 22.757], [0.378, 0.426, 20.8], [3.883, 6.93, 22.38], [3.823, 7.453, 17.108], [1.024, 9.659, 14.133], [9.136, 8.083, 22.81], [7.384, 8.398, 20.997], [3.886, 8.397, 20.992], [4.137, 2.236, 18.281], [6.432, 1.49, 17.009], [3.882, 1.682, 22.383], [9.509, 1.68, 18.458], [4.246, 6.25, 18.746], [9.282, 7.473, 15.438], [5.49, 3.409, 17.201], [6.096, 7.106, 18.68], [0.378, 1.683, 22.382], [2.057, 6.694, 18.714], [0.378, 3.15, 20.99], [0.38, 6.933, 22.377], [2.153, 9.404, 19.106], [3.545, 10.144, 16.667], [7.635, 1.344, 18.679], [5.638, 0.392, 22.755], [3.881, 3.144, 20.988], [2.13, 5.64, 22.742], [9.134, 9.52, 21.284], [7.377, 5.676, 20.8], [2.129, 4.263, 21.278], [7.378, 3.149, 20.992], [0.372, 5.673, 20.797], [0.411, 5.776, 16.841], [2.003, 3.984, 19.106], [5.766, 9.944, 19.052], [-0.585, 9.382, 15.435], [0.67, 0.306, 16.42], [2.131, 8.08, 22.808], [1.942, 1.324, 18.634], [3.793, 0.243, 18.541], [3.838, 4.929, 17.297], [5.632, 5.64, 22.756], [9.225, 4.616, 19.178], [5.631, 8.082, 22.814], [2.318, 0.271, 15.219], [5.637, 9.516, 21.286], [7.389, 0.425, 20.801], [0.234, 0.148, 18.412], [7.425, 5.376, 18.55], [5.63, 4.267, 21.282], [8.513, 10.055, 16.838], [9.129, 2.834, 22.81], [2.131, 0.391, 22.75], [7.383, 6.93, 22.384], [2.13, 2.832, 22.808], [5.494, 4.66, 19.149], [5.808, 7.184, 14.551], [0.383, 8.4, 20.986], [9.128, 5.642, 22.752], [2.134, 9.516, 21.283], [2.661, 6.528, 13.405], [2.667, 2.652, 18.656], [6.297, 0.241, 13.296], [8.736, 10.14, 14.066], [7.932, 10.271, 11.89], [2.65, -0.531, 11.521], [2.477, 2.131, 14.836], [8.58, 7.006, 17.89], [0.68, 9.663, 11.991], [7.522, 6.063, 14.784], [4.86, 3.145, 15.303], [7.217, 3.222, 18.467], [5.214, 8.988, 11.878], [1.601, 8.149, 18.364], [0.399, 8.384, 17.406], [6.99, 0.267, 15.346], [-0.62, 7.132, 16.888], [2.755, 7.353, 14.792]]}, "run_times": ["melt and quench of 2 cells with the learned potential PET-MAD, 64 runs (162 atoms): 2,547 to 5,842 s each on 4 vCPUs (AMD EPYC, Intel Xeon).", "r²SCAN relaxation, 128 runs (162 atoms): 96 to 943 s each on 16 vCPUs (AMD EPYC, Intel Xeon).", "HSE06 single point, 4 runs (162 atoms): 410 to 901 s each on 16 vCPUs (AMD EPYC, Intel Xeon)."]}